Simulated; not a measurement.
{"formula": "K4AuI3", "space_group": "Cmmm", "property": "effective masses", "method": {"name": "r²SCAN+rVV10 without spin–orbit coupling or phonons, as the bare bands' conductivity masses, averaged over each edge's carriers at 300 K", "program": "The DFT code and BoltzTraP2 26.3.1", "known_error": "We have no test on bands as narrow as its holes', whose masses depend strongly on the functional, and whose real carriers often hop as small polarons, while in our tests the electrons' masses of 12 semiconductors were 8% off HSE06's."}, "notes": ["A carrier's mass is the harmonic mean over directions.", "The distance to the next band is the least at one k-point, among the states within 0.1 eV of the edge.", "Spin–orbit coupling on its heavy atoms can change the masses markedly.", "Coordinates of k are in the reciprocal axes of the conventional cell.", "The remaining notes are on the crystal's structure and ground state.", "In our tests on compounds of Rh, Ir, Pd, Pt or Au with oxygen or a halogen, the gap in r²SCAN+rVV10 was typically 30 to 50% narrower than HSE06's, which may itself be too wide."], "structure": {"cell": {"a": 9.771, "b": 13.82, "c": 4.888}, "sites": [["K", "4g", 0.2586, 0, 0], ["K", "4j", 0, 0.2546, 0.5], ["Au", "2c", 0.5, 0, 0.5], ["I", "2d", 0, 0, 0.5], ["I", "4e", 0.25, 0.25, 0]], "relaxed_in": "r²SCAN+rVV10", "starting_structure": "a calculated one from the Alexandria database"}, "values": {"electron_mass_mₑ": 0.64, "electron_masses_by_direction_mₑ": {"along c": 0.35, "along b": 0.78, "along a": 1.8}, "electron_density_of_states_mass_mₑ": 0.75, "effective_density_of_conduction_states_at_300_K_per_cm3": 1.6e+19, "conduction_bottom_at": "zone-boundary point k = (0, 0, 0.5)", "distance_to_the_next_conduction_band_eV": 0.91, "hole_mass_mₑ": 3.8, "hole_masses_by_direction_mₑ": {"along c": 1.8, "along b": 7.4, "along a": 12}, "hole_density_of_states_mass_mₑ": 4.4, "effective_density_of_valence_states_at_300_K_per_cm3": 2.3e+20, "valence_top_at": "zone-boundary point k = (0, 0, 0.5)", "distance_to_the_next_valence_band_eV": 0.52}, "ground_state": {"method": "r²SCAN+rVV10", "program": "dft", "energy_above_hull_meV_per_atom": 41, "magnetic_order": "none"}, "run_times": {"this_property": ["r²SCAN+rVV10 single point with band energies (8 atoms, 32 k-points, bands at 33 k-points): 23 s on 4 vCPUs (Intel Xeon).", "r²SCAN+rVV10 single point with band energies, 5 runs (8 atoms, 32 k-points): from 5 s (bands at 177 k-points) to 16 s (bands at 320 k-points) on 16 vCPUs, summing to 47 s.", "BoltzTraP2, band interpolation and Boltzmann transport (8 atoms, 4 bands, 535 irreducible k-points): 10 s on 4 vCPUs (Intel Xeon).", "Together these used 15 vCPU-minutes."]}}